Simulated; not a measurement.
{"formula": "Sm2Ti2O5S2", "space_group": "I4/mmm", "property": "relaxed structure and ground state", "method": {"name": "BEEF-vdW", "program": "VASP 6.6.1", "in_general": "The crystal is relaxed with density functional theory in VASP, a plane-wave PAW code, using BEEF-vdW, a nonlocal van der Waals functional that was trained on molecules, solids and surfaces, with spin. DFT starts from a learned potential's guess (PET-MAD or PET-OMat) where that lies near the starting structure, and from the starting structure too where the guess goes far. A few collinear magnetic orders are tried wherever a moment survives, and the relaxation keeps the starting symmetry unless such an order lowers it. All this is at 0 K, for perfectly ordered crystals, without zero-point energy, spin–orbit coupling or a Hubbard U. VASP gives the energies, forces and stresses, and our own optimiser moves the atoms and the cell, with the stress corrected for the finite cutoff.", "caveats": ["Sm's empty 4f level may really lie below the conduction band, and narrow the gap.", "Holding 4f in the core can leave false steps in formation energy against La and Lu, which keep it in the valence. We haven't measured them in BEEF-vdW. A frozen 4f shell overstates the lanthanides' contraction. In our r²SCAN tests against measured cells, insulators' volumes were typically 2% too large with Pr or Nd and 1 to 2% too small with Dy to Tm, against 0.5% too large with Y, La or Lu.", "Our PAW files hold the 4f electrons of Sm in the core, as those of a trivalent ion, so its 4f moments and levels are left out unless a method treats that shell by name."]}, "notes": ["Sm is calculated as trivalent, with its 4f electrons held in the core, so their moment and levels are left out."], "values": {"volume_Å3_per_atom": 15.69, "density_g_per_cm3": 5.2, "formation_energy_eV_per_atom": -2.912, "band_gap_eV": 0.92, "least_direct_gap_eV": 0.92, "magnetic_order_without_4f_moments": "none"}, "structure": {"cell": {"a": 3.839, "c": 23.416}, "sites": [["Sm", "4e", 0, 0, 0.3338], ["Ti", "4e", 0, 0, 0.0773], ["O", "2a", 0, 0, 0], ["O", "8g", 0, 0.5, 0.0973], ["S", "4e", 0, 0, 0.2041]], "relaxed_in": "BEEF-vdW", "starting_structure": "a measured one from the Crystallography Open Database", "before_relaxation": {"space_group": "I4/mmm", "cell": {"a": 3.819, "c": 22.964}, "sites": [["Sm", "4e", 0, 0, 0.3338], ["Ti", "4e", 0, 0, 0.0781], ["O", "2a", 0, 0, 0], ["O", "8g", 0, 0.5, 0.0975], ["S", "4e", 0, 0, 0.2037]]}}, "measured": ["Measured at an unlisted temperature: a = 3.819 Å and c = 22.964 Å (C. R. Acad. Sci. Paris, T. 1, Serie II 2, 93, 1999; COD 1009075). The relaxed volume is 3.0% larger. In the measured cell, the relaxed fractional coordinates put every atom within 0.02 Å of its measured place."], "notes_on_the_results": {"notes": ["Relaxed Sm₂Ti₂O₅S₂: space group I4/mmm, 11 atoms in the primitive cell, 15.69 Å³ per atom, 5.20 g/cm³", "Neighbours: Sm has 4 O at 2.51 Å and 5 S (4 at 2.86 and 1 at 3.04 Å). Ti has 5 O (1 at 1.81 and 4 at 1.98 Å) and 1 S at 2.97 Å. O1 has 2 Ti at 1.81 Å (180° apart). O2 has 2 Ti at 1.98 Å (152° apart) and 2 Sm at 2.51 Å. S has 5 Sm (4 at 2.86 and 1 at 3.04 Å) and 1 Ti at 2.97 Å. The shortest Sm–Ti distance is 3.42 Å, Ti–Ti 3.62 Å and Sm–Sm 3.84 Å.", "Formation energy: −2.912 eV per atom, from rhombohedral Sm (space group R-3m), hcp Ti (space group P6_3/mmc), O₂ molecules and orthorhombic S₈ (space group Fddd).", "Holding 4f in the core can leave false steps in formation energy against La and Lu, which keep it in the valence. We haven't measured them in BEEF-vdW. A frozen 4f shell overstates the lanthanides' contraction. In our r²SCAN tests against measured cells, insulators' volumes were typically 2% too large with Pr or Nd and 1 to 2% too small with Dy to Tm, against 0.5% too large with Y, La or Lu. Sm's empty 4f level may really lie below the conduction band, and narrow the gap.", "Magnetism: no moments survive from a start with parallel spins. Sm's 4f moment is left out, since its 4f electrons are held in the core.", "Band gap (BEEF-vdW): 0.92 eV, direct, at Γ."]}, "run_times": {"this_calculation": ["VASP, BEEF-vdW single point, 3 runs (11 atoms): from 36 s (25 k-points, spin-polarised, light settings) to 77 s (128 k-points) on 16 vCPUs (Intel Xeon), summing to 2.8 min.", "The learned potential PET-OMat, finite-difference Hessian to precondition DFT's relaxation (11 atoms): 12 s on 4 vCPUs (AMD EPYC).", "VASP, BEEF-vdW relaxation (11 atoms, 72 k-points, 3 steps): 98 s on 16 vCPUs (Intel Xeon).", "VASP, BEEF-vdW single point with band energies (11 atoms, 128 k-points, bands at 94 k-points): 3.1 min on 16 vCPUs (AMD EPYC).", "Together these used 2.0 vCPU-hours."]}}